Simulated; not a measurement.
{"what": "the Hf 4f XPS line, atom by atom", "series": ["the Hf 4f line in this stack, by the atom's bonds and depth, with typical atoms of the commonest and the most unlike bondings", "the Hf 4f line of Hf in each bonding at an interface, from that of the amorphous HfO₂ there, by the stack"], "stack": "HfO₂ on GaN(0001)", "model": "The clean cell has 263 atoms and is 11.5 × 11.5 Å in the plane. It repeats 13 Å of GaN and 10 Å of amorphous HfO₂, with no vacuum. The cell is a periodic stack of 13 Å of GaN(0001), at its own r²SCAN lattice in the plane, and 10 Å of amorphous HfO₂, of about 9.7 g/cm³. The channel's two faces have 14 Ga–O, 12 N–Hf, 3 N–H and 1 Ga–H bonds. The film has just enough oxygen to close every shell. The learned potentials NEP89 and PET-MAD melted the film and cooled it over about 110 ps, with restraints that kept the faces' chosen bonds, the layers and a small dipole, and kept it from crystallising. It was chosen from several such quenches for a clean gap and a weak field in the channel, in r²SCAN. r²SCAN made and undid 12 defects in it, to let it settle, and relaxed its atoms and its period. A real interface has many local structures, and this is only one model.", "method": "XPS binding energies by ΔSCF in VASP 6.6.1, with plane waves to 420 eV and PAW potentials, in the screened hybrid HSE06, the meta-GGA r²SCAN and the GGA PBEsol, each self-consistent. A binding energy is the total energy with one core electron taken from one atom, less the ground state's, with the atoms held. The valence electrons relax about the hole. The hole is spherical and has no spin, and the other core electrons are frozen, so there are no multiplets, spin–orbit splittings, satellites or widths. The structures were relaxed beforehand in our DFT code's HSE06. The runs have the one k-point (¼, ¼, ¼). The electron leaves the cell, and the hole's periodic images are removed by this study's own solution of Komsa and Pasquarello's model, with the layers' calculated optical permittivities. That leaves a lone hole at its nearest interface, with the thick layer on each side going on for ever, and with any layer of under 8.5 Å between them as it is. No layer has free carriers. The PAW files are Ga_d, H, Hf_sv_GW, N and O. VASP's warning from BRMIX comes once, as a charged cell's run starts from neutral atoms' densities, and is harmless there. Where mixing didn't settle, a run went on by direct minimisation, and any error from FEXCP is that first try's.", "known_errors": "Against measurements, this study's HSE06 values (r²SCAN's at metals) were off on average by 0.32 eV (28.4%) in 55 shifts of atoms at interfaces or defects (with the right sign in 50 of the 51 of 0.3 eV or more), 0.33 eV (12.1%) in 16 shifts between layers (with the right sign in 16 of the 16 of 0.3 eV or more) and 0.42 eV (42% of a typical shift of 1 eV) in 38 lines counted from another element's or from a metal's Fermi level. Our marks are 25% with nine right signs in ten for each of the first two groups, and 0.5 eV for the third. By those, the first misses. Without GeO₂'s values, whose miss led us to change Ge's PAW file, the first group was 0.29 eV (26.6%) off, and the first misses. 49 more measured values have no calculated one. A measured peak's assignment to a bonding is itself often inferred, and some were measured on another shell, as Ga's and Ge's 3d. As a test of the frozen core, HSE06's shifts between gas molecules were set against all-electron ΔSCF in PySCF: Hf 4f was, on average over 3 shifts, 0.29 eV (21%) too large. In r²SCAN, a cell of twice the area moved six shifts in three clean stacks by up to 0.04 eV (4% of a shift of 1 eV), and a 4 × 4 mesh of k-points by up to 0.01. A shift between two layers includes this model's interface dipole. Its error can only be judged from the band offsets, which have the functional's own error too. In our DFT code's HSE06 its barrier for holes from GaN into amorphous HfO₂, at its (0001) face, is 0.45 eV (75%) over the median of 5 laboratories' measurements, which span 1.1 eV. In our DFT code's HSE06 its barrier for holes from GaN into amorphous HfO₂, at its (000-1) face, is 0.71 eV (51%) under one laboratory's measurement.", "conventions": "A shift is positive where the binding energy is higher, and counts from a layer's mean line in the clean stack: Hf 4f from that of the amorphous HfO₂. A mean line is that of the layer's regular inner atoms, with their mean initial state and the mean screening of up to three of them. A shift's initial-state part is that of the core's Kohn–Sham level in the ground state, and its final-state part is the rest, which comes from how the hole is screened. Each binding energy is calculated as a difference from the same line in a gas. A shift uses no measured value. The valence edge of GaN is its bulk's, at the layer's middle in the clean stack, in each functional's own bands, and a crystal's includes spin–orbit coupling. Its distance from this cell's last filled level is our DFT code's, with r²SCAN's for PBEsol. A measurement from the Fermi level is higher by that level's height over the edge. An IAO charge is an atom's charge in our DFT code's intrinsic atomic orbitals, in HSE06, without the hole. Atoms keep their numbers in the clean stack. A depth counts from the plane that divides two layers, which an interface's own atoms can lie on either side of. Interface 1 is the Ga face, (0001), of GaN under HfO₂. Interface 2 is the N face, (000-1), of GaN under HfO₂.", "mean_lines": [{"line": "Hf 4f", "layer": "amorphous HfO₂", "inner_atoms": 14, "of_which_a_hole_counts_in_the_mean": 3, "shift_eV": "the zero", "Hf 4f binding energy from the valence edge of GaN, less that of gaseous HfF₄ from the vacuum, eV": {"HSE06": -10.71, "r²SCAN": -10.08, "PBEsol": -9.87}, "standard_deviation_of_their_initial_state_shifts_in_PBEsol_eV": 0.31, "slope_of_the_layer's_initial_state_shifts_along_z_in_PBEsol_eV_per_nm": -0.26, "part of the line that is screening by the other layers, in the continuum model, eV": -0.02}], "atoms_with_a_hole": [{"atom": "Hf223", "place": "1.9 Å into the amorphous HfO₂ from interface 1", "bonds_angstrom": {"O176": 2.003, "O151": 2.071, "O235": 2.072, "O163": 2.086, "O152": 2.096, "O219": 2.2}, "iao_charge": 1.56, "Hf 4f shift, eV": {"HSE06": 0.0, "r²SCAN": -0.01, "PBEsol": -0.03}, "parts_of_PBEsol's_shift_eV": {"initial_state": -0.11, "final_state": 0.08}}, {"atom": "Hf181", "place": "4.8 Å into the amorphous HfO₂ from interface 1", "bonds_angstrom": {"O209": 1.977, "O257": 2.089, "O247": 2.113, "O186": 2.177, "O199": 2.21, "O219": 2.287, "O229": 2.591}, "iao_charge": 1.54, "Hf 4f shift, eV": {"HSE06": 0.24, "r²SCAN": 0.22, "PBEsol": 0.19}, "parts_of_PBEsol's_shift_eV": {"initial_state": 0.22, "final_state": -0.03}}, {"atom": "Hf261", "place": "5.2 Å into the amorphous HfO₂ from interface 2", "bonds_angstrom": {"O239": 2.067, "O190": 2.096, "O256": 2.108, "O232": 2.167, "O209": 2.194, "O193": 2.233, "O248": 2.26}, "iao_charge": 1.59, "Hf 4f shift, eV": {"HSE06": 0.13, "r²SCAN": 0.13, "PBEsol": 0.14}, "parts_of_PBEsol's_shift_eV": {"initial_state": 0.12, "final_state": 0.02}}, {"atom": "Hf196", "place": "3.4 Å into the amorphous HfO₂ from interface 2", "bonds_angstrom": {"O242": 2.037, "O186": 2.084, "O202": 2.108, "O205": 2.108, "O233": 2.136, "O249": 2.183, "O257": 2.235}, "iao_charge": 1.51, "Hf 4f shift, eV": {"HSE06": -0.42, "r²SCAN": -0.39, "PBEsol": -0.36}, "parts_of_PBEsol's_shift_eV": {"initial_state": -0.38, "final_state": 0.02}}, {"atom": "Hf226", "place": "3.0 Å into the amorphous HfO₂ from interface 2", "bonds_angstrom": {"O244": 2.086, "O243": 2.115, "O197": 2.156, "O182": 2.192, "O231": 2.224, "O253": 2.26, "O206": 2.594, "O233": 2.743}, "iao_charge": 1.64, "Hf 4f shift, eV": {"HSE06": 0.66, "r²SCAN": 0.63, "PBEsol": 0.6}, "parts_of_PBEsol's_shift_eV": {"initial_state": 0.67, "final_state": -0.07}}, {"atom": "Hf250", "place": "1.1 Å into the amorphous HfO₂ from interface 2", "bonds_angstrom": {"O249": 2.011, "O231": 2.038, "O237": 2.047, "O233": 2.19, "N3": 2.254, "O254": 2.284}, "iao_charge": 1.49, "Hf 4f shift, eV": {"HSE06": -0.2, "r²SCAN": -0.2, "PBEsol": -0.19}, "parts_of_PBEsol's_shift_eV": {"initial_state": -0.09, "final_state": -0.1}}, {"atom": "Hf252", "place": "1.1 Å into the amorphous HfO₂ from interface 2", "bonds_angstrom": {"O244": 2.026, "O208": 2.027, "O243": 2.095, "N6": 2.208, "O169": 2.245}, "iao_charge": 1.6, "Hf 4f shift, eV": {"HSE06": 0.42, "r²SCAN": 0.37, "PBEsol": 0.38}, "parts_of_PBEsol's_shift_eV": {"initial_state": 0.53, "final_state": -0.15}}, {"atom": "Hf213", "place": "1.0 Å into the amorphous HfO₂ from interface 2", "bonds_angstrom": {"O206": 1.96, "O189": 2.066, "O242": 2.096, "O231": 2.176, "N5": 2.287, "N1": 2.527}, "iao_charge": 1.58, "Hf 4f shift, eV": {"HSE06": 0.13, "r²SCAN": 0.11, "PBEsol": 0.13}, "parts_of_PBEsol's_shift_eV": {"initial_state": 0.26, "final_state": -0.13}}, {"atom": "Hf170", "place": "0.5 Å into the amorphous HfO₂ from interface 2", "bonds_angstrom": {"O183": 1.971, "O220": 2.012, "O251": 2.111, "N12": 2.241, "N9": 2.307, "N8": 2.314}, "iao_charge": 1.49, "Hf 4f shift, eV": {"HSE06": -0.29, "r²SCAN": -0.29, "PBEsol": -0.26}, "parts_of_PBEsol's_shift_eV": {"initial_state": -0.11, "final_state": -0.15}}], "agreement_of_the_functionals_on_those_shifts": {"margin": 0.1, "all methods": {"on_each_atom's_sign": {"agree": 8, "disagree": 0, "too_close_to_tell": 1}, "on_each_pair's_order": {"agree": 31, "disagree": 0, "too_close_to_tell": 5}}, "r²SCAN against HSE06": {"on_each_atom's_sign": {"agree": 8, "disagree": 0, "too_close_to_tell": 1}, "on_each_pair's_order": {"agree": 32, "disagree": 0, "too_close_to_tell": 4}, "mean_difference": -0.0111, "mean_absolute_difference_as_percent_of_the_mean_size": 6.4, "mean_absolute_difference_in_changes_between_atoms_as_percent_of_their_mean_size": 6.3}, "PBEsol against HSE06": {"on_each_atom's_sign": {"agree": 8, "disagree": 0, "too_close_to_tell": 1}, "on_each_pair's_order": {"agree": 31, "disagree": 0, "too_close_to_tell": 5}, "mean_difference": -0.00778, "mean_absolute_difference_as_percent_of_the_mean_size": 11.6, "mean_absolute_difference_in_changes_between_atoms_as_percent_of_their_mean_size": 11.5}}, "PBEsol's initial-state shifts of all the Hf atoms, with no hole": [{"layer": "amorphous HfO₂", "bonded_to": "three N and three O", "atoms": 1, "mean_eV": -0.11}, {"layer": "amorphous HfO₂", "bonded_to": "four O and two N", "atoms": 2, "mean_eV": 0.3, "range_eV": [0.26, 0.34]}, {"layer": "amorphous HfO₂", "bonded_to": "four O and one N", "atoms": 1, "mean_eV": 0.53}, {"layer": "amorphous HfO₂", "bonded_to": "five O and one N", "atoms": 4, "mean_eV": -0.02, "range_eV": [-0.28, 0.47]}, {"layer": "amorphous HfO₂", "bonded_to": "six O", "atoms": 10, "mean_eV": -0.12, "range_eV": [-0.43, 0.16]}, {"layer": "amorphous HfO₂", "bonded_to": "seven O", "atoms": 16, "mean_eV": 0.05, "range_eV": [-0.6, 0.76]}, {"layer": "amorphous HfO₂", "bonded_to": "eight O", "atoms": 2, "mean_eV": 0.44, "range_eV": [0.21, 0.67]}], "median minutes for one hole on 32 CPUs, with each functional starting from the last one's orbitals": {"PBEsol": 8.0, "r²SCAN": 8.6, "HSE06": 66.8}, "run_times": ["single points of the ground state in VASP, in PBEsol, then r²SCAN, then HSE06 (263 atoms): 7,825 s on 32 vCPUs (AMD EPYC).", "single points with a core hole in VASP, in PBEsol, then r²SCAN, then HSE06, 9 runs (263 atoms): 3,589 to 6,033 s each on 32 vCPUs (AMD EPYC)."]}